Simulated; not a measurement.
{"formula": "SrZr2Pt2", "space_group": "I4/mmm", "property": "electric field gradients and quadrupole couplings", "method": {"name": "r²SCAN", "program": "dft", "known_error": "These runs use's own PAW data, which differ from the ground state's."}, "notes": ["The gradients are for atoms at rest. Vzz is the tensor's principal value of largest size. A coupling is the size of eQVzz/h, for the isotope's tabulated quadrupole moment Q (Stone, IAEA, INDC(NDS)-0833, 2021).", "Spin–orbit coupling is left out, which can move the gradients at and beside Pt. In our tests it moved some heavy elements' by next to nothing, and Bi's in Bi₂Se₃ by over half.", "We haven't compared a gradient at Pt with measurement, so the known error doesn't cover it."], "caution": "Some of these results are doubtful; see the notes after them.", "structure": {"cell": {"a": 4.69, "c": 10.824}, "sites": [["Sr", "2a", 0, 0, 0], ["Zr", "4d", 0, 0.5, 0.25], ["Pt", "4e", 0, 0, 0.3756]], "relaxed_in": "r²SCAN", "starting_structure": "a calculated one from the Open Quantum Materials Database"}, "values": {"sites": {"Sr": {"Vzz_1e21_V_per_m2": 4.54, "asymmetry": 0.0, "isotope": "87Sr", "quadrupole_coupling_size_MHz": 33.5, "highest_NQR_line_MHz": 5.58}, "Zr": {"Vzz_1e21_V_per_m2": 9.52, "asymmetry": 0.0, "isotope": "91Zr", "quadrupole_coupling_size_MHz": 40.5, "highest_NQR_line_MHz": 12.2}, "Pt": {"Vzz_1e21_V_per_m2": -23.0, "asymmetry": 0.0, "Vzz_axis": "along c (towards a neighbouring Pt)"}}}, "ground_state": {"method": "r²SCAN", "program": "dft", "energy_above_hull_meV_per_atom": 69, "magnetic_order": "none"}, "notes_on_the_results": {"notes": ["By Löwdin's projections in the DFT code, Pt's d orbitals hold 8.85 electrons, and dxy + dx²−y² − (dxz + dyz)/2 − dz² is −0.01, with z along the axis of Vzz. These counts move charge from anions to cations, so they compare only between sites with like neighbours, and to about 0.03 electron. A positive imbalance makes Vzz more positive, but uneven p orbitals, which aren't counted, often outweigh it.", "The gradient at Pt is what is left of large parts that cancel.", "At Sr and Zr, a coarser mesh of k-points may change the gradient by up to a quarter, or by 0.04 × 10²¹ V/m² where it is small."]}, "run_times": {"this_property": ["r²SCAN single point with electric field gradients (5 atoms, 3,888 k-points): 86 s on 4 vCPUs (Intel Xeon).", "r²SCAN single point with electric field gradients on a coarser k-mesh as a check (5 atoms, 1,600 k-points): 13 s on 4 vCPUs (Intel Xeon).", "r²SCAN single point (5 atoms, 864 k-points): 12 s on 4 vCPUs (AMD EPYC).", "Together these used 7.4 vCPU-minutes."]}}